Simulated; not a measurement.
{"formula": "CsScPo2", "space_group": "P6_3/mmc", "property": "refractive index and optical absorption", "method": {"name": "r²SCAN+rVV10 by independent particles, moved to HSE06's gap, without excitons, local fields, phonons or spin–orbit coupling", "program": "dft", "known_error": "In our test on PbTe, whose gap spin–orbit coupling nearly closes, this method falsely made it a solar cell of 28% efficiency."}, "notes": ["If p, d or f levels of Po form a band edge, spin–orbit coupling mixes them, which can brighten a weak or forbidden transition, though not one that parity forbids, and can shrink the spread between polarisations.", "The onsets share the error of HSE06's gap. We have no test against measurement on compounds of Po or At, and in our tests on 56 of Tl, Pb or Bi, HSE06 without spin–orbit coupling missed the measured gap by 0.5 eV on average, and was usually too wide.", "The remaining notes are on the crystal's structure and ground state.", "Nearly all the compounds of Po from which the hull is built are copies of like elements' compounds, so a missing competing phase is likelier than usual.", "Without spin–orbit coupling, the gap in r²SCAN+rVV10 of a compound of Pb, Bi or Po can be far wider than the real one, as it is in PbTe and Bi₂Te₃.", "With spin–orbit coupling a gap in r²SCAN+rVV10 is usually too narrow, so it needn't be nearer the real one than the gap without."], "caution": "Some of these results are doubtful; see the notes after them.", "values": {"refractive_index_at_long_wavelengths": 2.83, "electronic_permittivity": 8.02, "refractive_index_at_589_nm": 3.57, "refractive_index_at_589_nm_by_polarisation": {"across c": 3.77, "along c": 3.2}, "birefringence_at_long_wavelengths": 0.238, "birefringence_at_589_nm": 0.572, "abbe_number": null, "onset_of_direct_absorption_at_1_per_μm_eV": 1.86, "onset_above_band_gap_eV": 0.52, "onset_of_direct_absorption_at_10_per_μm_eV": 1.95, "direct_absorption_at_589_nm_per_μm": 15, "efficiency_of_an_ideal_solar_cell_0.5_μm_thick_by_direct_absorption_percent": 17.2}, "structure": {"cell": {"a": 4.422, "c": 17.921}, "sites": [["Cs", "2c", "1/3", "2/3", 0.25], ["Sc", "2a", 0, 0, 0], ["Po", "4f", "1/3", "2/3", 0.5924]], "relaxed_in": "r²SCAN+rVV10", "starting_structure": "a guess, made by putting other elements into another crystal's structure, with its cell estimated from like compounds, by learned potentials and a fit to DFT's volumes"}, "ground_state": {"method": "r²SCAN+rVV10", "program": "dft", "energy_above_hull_meV_per_atom": 0, "magnetic_order": "none"}, "notes_on_the_results": {"notes": ["Spin–orbit coupling takes much of HSE06's gap, so this spectrum, which lacks it, may be far from the real one.", "Every transition is moved up by 0.42 eV, which makes the least direct gap 1.82 eV, as in HSE06. The band gap in HSE06 is 1.34 eV, and without phonons nothing is absorbed between the two.", "The transition across r²SCAN+rVV10's least direct gap, at Γ, is weak: its Kane energy 2|p|²/m is 0.13 eV, as a mean over polarisations (0.20 across c and 0.00 along c). That is summed over the 4 transitions within about 0.03 eV of the lowest. The first transition at that point whose mean Kane energy is 1 eV or more lies 0.07 eV higher.", "Some polarisation reaches 1 per μm at 1.85 eV, and at 2.21 eV all of them do, a spread of 0.36 eV. By axis, it is first reached at 1.85 eV across c and 2.21 eV along c.", "Up to 9 eV, the mean ε₂, smoothed by 0.1 eV, has peaks of 8.1 at 2.7 eV, 8.9 at 3.6 eV, 8.8 at 4.9 eV and 7.1 at 6.2 eV.", "Light of 589 nm lies above the direct gap, so the index there is the real part of a complex one, which we haven't tested and which can change fast with the wavelength. The mean index doesn't rise from 656 nm to 486, where it is 3.84 and 3.40, so it has no Abbe number.", "Sunlight (AM1.5G) offers 35.0 mA/cm² above the band gap of 1.34 eV, of which a film 500 nm thick on a mirror, with no reflection at its front, absorbs 18.2 by direct transitions. With only the radiative loss of a perfect absorber with that gap, a film's efficiency would be 17.2%. With so indirect a gap a real film also absorbs with a phonon's help, as silicon does, and could be far more efficient.", "Spin–orbit coupling, which is left out, narrows the least direct gap by 0.89 eV, and may move the onsets by as much. A solar cell's efficiency could be far from this one."]}, "run_times": {"this_property": ["HSE06 single point (8 atoms, 72 k-points): 27 s on 16 vCPUs (Intel Xeon).", "r²SCAN+rVV10 single point with independent-particle optics, 2 runs (8 atoms, 128 k-points): 60 s (1 k-point for the optics, 25 empty bands) and 18 min (62 empty bands, k·p interpolation between the k-points) on 4 vCPUs (Intel Xeon).", "Together these used 85 vCPU-minutes."]}}